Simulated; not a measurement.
{"molecule": "WH2", "what": "The cross section and rate for the ionisation of tungsten dihydride by electrons, with its polarisability, in the gas", "formula": "H2W", "about": "Each species is calculated as one molecule in vacuum, in its lowest form found. Molecules are chosen to fill series, and some have never been made.", "series": ["The ions of MH2, in the gas", "The ions of WHX, in the gas", "The ions of WX2, in the gas", "The ions of WOₙH2, in the gas", "The ions of WCpₙH2, in the gas", "The ions of WCp₂₋ₙHₙ, in the gas", "The ions of WHₙ, in the gas", "The ions of WH2Fₙ, in the gas", "The ions of WH₂₋ₙFₙ, in the gas", "The ions of WH2Clₙ, in the gas", "The ions of WH₂₋ₙClₙ, in the gas"], "method": {"structure": "The lowest form found of the neutral, a quintet, from starts that the learned potential OrbMol-v2 proposed. It was relaxed in ωB97X-D3(BJ), in PySCF.", "cross_section": "The binary-encounter-Bethe (BEB) model of Kim and Rudd (Phys. Rev. A 50, 3954), a formula with no fitted constant, on the binding and kinetic energies of Hartree–Fock orbitals from PySCF 2.15.1. Those are in def2-TZVP. The level with the largest share (64%) of the orbital that ωB97X-D3(BJ)'s ion lacks is moved to ωB97M-V's vertical ionisation energy, as is any that lies above that, and the others keep Hartree–Fock's energies, which are often too deep. The rates depend strongly on those levels, so they're rougher than the peak. It's the total over all the ions that a collision gives, but leaves out excitation followed by autoionisation. Orbitals of like energies are listed together. Atoms beyond Ne have that basis uncontracted, and SBKJC core potentials, after Huo and Kim (Chem. Phys. Lett. 319, 576). Ionisation from those cores is left out.", "on_G₀W₀'s_levels": "The same sum, on ωB97X-D3(BJ)'s orbitals in that basis, with their binding energies from PySCF's G₀W₀ (density-fitted, by analytic continuation), and with no level moved. Each estimates a band of the photoelectron spectrum, without spin–orbit coupling, though beyond about 20 eV a real band often breaks up into satellites. Levels that DFT puts deeper than 40 eV only keep DFT's energies, and are marked so. A level's make-up is Löwdin's, in the free atoms' orbitals. Each spin has levels of its own, which only roughly stand for the ion's multiplets.", "dipole_and_polarisability": "ωB97M-V without its VV10 term, in PySCF, with all electrons in x2c-TZVPPall and diffuse functions. The polarisability is the electronic part alone, from the dipole in small static fields."}, "checks_against_measurements": ["On 1 measured peak cross section of a transition metal's compound, BEB on Hartree–Fock's levels is off by 0.30 Å² (2.0%), but that is too few to judge. BEB on G₀W₀'s levels is off by 9.7%.", "The rates, and the cross sections away from the peak, aren't checked.", "On 23 measured first photoelectron bands of transition metals' compounds (mostly closed shells), G₀W₀ is off by a mean of 0.25 eV (2.6%) and at most 0.7 eV, which passes the limit of 5% that was set beforehand. Their deeper levels aren't checked.", "On 16 measured polarisabilities (of hydrides, halides, three metallocenes and OsO4), ωB97M-V is off by a mean of 0.31 Å³ (3.6%), which passes the limit of 6% that was set beforehand, as do its trends. It had no case like this one, so this counts as unchecked."], "vertical_ionisation_energy_eV": {"ωB97M-V": 8.28, "PBE0-D3(BJ)": 8.41, "r²SCAN-D4": 8.47, "B2GP-PLYP-D3(BJ)": 8.25, "CCSD(T)": 8.28}, "Hartree–Fock_orbitals_[binding_eV,kinetic_eV,electrons]": [[9.1, 28.7, 1], [9.8, 43.4, 2, "moved to the ionisation energy"], [10.0, 43.1, 1], [11.2, 19.6, 1], [11.4, 23.9, 1], [12.1, 15.8, 1], [12.4, 19.3, 1], [49.1, 51.1, 2], [50.0, 50.1, 1], [55.1, 48.8, 3], [90.5, 37.0, 1], [94.3, 35.9, 1]], "BEB_cross_section_Å²": {"10 eV": 0.378, "12 eV": 1.09, "15 eV": 2.56, "20 eV": 4.43, "30 eV": 6.38, "50 eV": 7.39, "70 eV": 7.36, "100 eV": 6.88, "200 eV": 5.22, "500 eV": 2.98, "1000 eV": 1.79}, "its_peak": {"eV": 58, "Å²": 7.44}, "BEB_rate_coefficient_for_Maxwellian_electrons_m³_per_s": {"kT = 2 eV": {"value": 5.6e-16, "with_the_methods'_highest_and_lowest_ionisation_energies": [5.2e-16, 5.6e-16]}, "kT = 3 eV": {"value": 3.5e-15, "with_the_methods'_highest_and_lowest_ionisation_energies": [3.3e-15, 3.5e-15]}, "kT = 5 eV": {"value": 1.7e-14, "with_the_methods'_highest_and_lowest_ionisation_energies": [1.7e-14, 1.7e-14]}, "kT = 10 eV": {"value": 7e-14, "with_the_methods'_highest_and_lowest_ionisation_energies": [6.9e-14, 7e-14]}}, "on_G₀W₀'s_levels": {"G₀W₀_levels_[binding_eV,kinetic_eV,electrons,make-up]": [[8.3, 42.5, 2, "100% W 5d"], [8.5, 32.5, 1, "68% W 5d, 31% W 6s"], [8.5, 39.4, 1, "90% W 5d"], [10.6, 21.9, 1, "69% H 1s, 29% W 5d"], [11.1, 24.7, 1, "59% H 1s, 38% W 5d"], [11.5, 16.5, 1, "60% H 1s, 27% W 6s"], [12.1, 18.4, 1, "53% H 1s, 27% W 6s"], [46.1, 50.4, 3, "99% W 5p", "DFT's"], [48.7, 49.5, 3, "99% W 5p", "DFT's"], [82.2, 37.4, 1, "99% W 5s", "DFT's"], [84.1, 36.9, 1, "99% W 5s", "DFT's"]], "BEB_cross_section_Å²": {"10 eV": 0.561, "12 eV": 1.44, "15 eV": 3.05, "20 eV": 5.0, "30 eV": 7.0, "50 eV": 7.99, "70 eV": 7.94, "100 eV": 7.39, "200 eV": 5.58, "500 eV": 3.17, "1000 eV": 1.9}, "its_peak": {"eV": 57, "Å²": 8.04}, "BEB_rate_coefficient_for_Maxwellian_electrons_m³_per_s": {"kT = 2 eV": 7.1e-16, "kT = 3 eV": 4.2e-15, "kT = 5 eV": 2e-14, "kT = 10 eV": 7.9e-14}, "agreement": "Its first level, at 8.31 eV, is 2% below ωB97M-V's vertical ionisation energy without its spin–orbit shift. Its peak is 8% above that on Hartree–Fock's levels, and its rate at kT = 3 eV is 22% above theirs."}, "in_ωB97M-V": {"dipole_moment_D": 2.21, "mean_polarisability_Å³": 8.4}, "atoms_in_ωB97X-D3(BJ)_Å": "W 0.000 0.000 0.000; H 1.609 0.610 -0.023; H -1.101 0.851 -1.012", "run_times": ["ωB97X-D3(BJ) relaxations of a neutral species, with its vibrations, and its single points in four functionals and with spin–orbit coupling, and its ions at that structure, its Hartree–Fock orbitals and its dipole in small fields, in PySCF (3 atoms): 332 s on 4 vCPUs (AMD EPYC).", "ωB97X-D3(BJ) single points of a neutral and its cation, with the neutral's Hartree–Fock orbitals and G0W0 levels, in PySCF (3 atoms): 12 s on 4 vCPUs (AMD EPYC)."]}